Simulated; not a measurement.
{"formula": "EuCmV2O8", "space_group": "I-4m2", "property": "effective masses", "method": {"name": "r²SCAN without spin–orbit coupling or phonons, as the bare bands' conductivity masses, averaged over each edge's carriers at 300 K", "program": "The DFT code and BoltzTraP2 26.3.1"}, "notes": ["A carrier's mass is the harmonic mean over directions.", "The distance to the next band is the least at one k-point, among the states within 0.1 eV of the edge.", "The masses are averaged over magnetic domains.", "The moments are held in their order, which a real crystal may have lost at 300 K. Another order, even of nearly the same energy, can halve or double a heavy mass.", "Values are capped at 50 mₑ. A heavier mass is only rough, and the interpolation's noise can make it far too light.", "In reality an actinide's 5f bands are much changed by spin–orbit coupling and by correlation, which are left out, so the figures for any edge that is made of them are only a rough guide.", "The remaining notes are on the crystal's structure and ground state.", "Nearly all the compounds of Cm from which the hull is built are copies of like elements' compounds, so a missing competing phase is likelier than usual.", "r²SCAN puts Eu's filled 4f levels too high, which narrows the gap of a compound of divalent Eu or closes it, and its volume can be 5% too small. It also binds trivalent Eu too weakly, by about 0.6 eV for each Eu atom beyond its usual error, in our test against measurement.", "Beside the open 4f shell of trivalent Ce, Eu or Yb, the gap in r²SCAN usually opens at the 4f levels, and was 4 to 8 times too narrow in our tests on five oxides.", "r²SCAN can choose the wrong magnetic order, or give one to a crystal that really has none."], "caution": "Some of these results are doubtful; see the notes after them.", "values": {"electron_mass_mₑ": "over 50", "electron_masses_by_direction_mₑ": {"in the ab plane": "over 50", "along c": 25}, "electron_density_of_states_mass_mₑ": 17, "effective_density_of_conduction_states_at_300_K_per_cm3": 1.7e+21, "distance_to_the_next_conduction_band_of_its_spin_eV": 2.44, "hole_mass_mₑ": 13, "hole_masses_by_direction_mₑ": {"in the ab plane": "over 50", "along c": 4.6}, "hole_density_of_states_mass_mₑ": 14, "effective_density_of_valence_states_at_300_K_per_cm3": 1.3e+21, "distance_to_the_next_valence_band_of_its_spin_eV": 0.0}, "structure": {"cell": {"a": 7.276, "c": 6.392}, "sites": [["Eu", "2a", 0, 0, 0], ["Cm", "2c", 0, 0.5, 0.25], ["V", "2b", 0, 0, 0.5], ["V", "2d", 0, 0.5, 0.75], ["O", "8i", 0.1812, 0, 0.6702], ["O", "8i", 0.3183, 0, 0.0804]], "relaxed_in": "r²SCAN", "starting_structure": "a guess, made by putting other elements into another crystal's structure, with its cell estimated from like compounds, by learned potentials and a fit to DFT's volumes"}, "ground_state": {"method": "r²SCAN", "program": "dft", "energy_above_hull_meV_per_atom": 4, "magnetic_order": "antiferromagnetic"}, "notes_on_the_results": {"notes": ["Electrons: 290 mₑ in the ab plane and 25.3 along c, with a harmonic mean of 65. Their density-of-states mass, with all bands and valleys, is 16.7 mₑ. At the edge's own wavevector, the next band of its spin lies 3.07 eV higher. Among the states within 0.1 eV of the edge, that vertical distance falls to about 2.44 eV.", "Holes: 210 mₑ in the ab plane and 4.57 along c, with a harmonic mean of 13.1. Their density-of-states mass, with all bands and valleys, is 14.2 mₑ. Two bands of one spin meet at the edge, to within 5 meV.", "The gap of these bands, 0.20 eV, is well under HSE06's, 3.06, so their edges may be other states than the real ones, or have other shapes.", "The magnetic cell is twice as large as the crystal's primitive cell. That folds the bands, so the next band can be the same one, brought from another wavevector.", "The remaining notes are on the crystal's structure and ground state.", "Its Eu has a moment of about 6 μB, which marks it as trivalent, or nearly so. The real trivalent ion has no moment in its ground state, since its orbital moment, which is left out here, cancels its spin. r²SCAN also puts its one empty majority-spin 4f level at or just above the Fermi level, which closes any real gap or makes it far too narrow.", "In its magnetic order, a distortion strains the crystal by up to 0.3% and shifts atoms by up to 0.03 Å, which is averaged out in the structure that is given.", "A further run with spin–orbit coupling ended with markedly other moments than the ground state's, which may or may not be the coupling's doing."], "on_the_method": {"known_error": "We have no test on magnets or on bands as narrow as its electrons' and holes', whose masses depend strongly on the functional, and whose real carriers often hop as small polarons."}}, "run_times": {"this_property": ["r²SCAN single point with band energies, 6 runs (24 atoms, 108 k-points, spin-polarised): from 8.3 min (bands at 2 k-points) to 27 min (bands at 276 k-points) on 16 vCPUs, summing to 1.9 h.", "BoltzTraP2, band interpolation and Boltzmann transport (24 atoms, 16 bands, 294 irreducible k-points): 5 s on 4 vCPUs (AMD EPYC).", "Together these used 31 vCPU-hours."]}}